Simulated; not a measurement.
{"formula": "BaWO4", "space_group": "I4_1/a", "property": "Seebeck coefficient against doping and temperature", "of": {"carriers": "holes"}, "method": {"name": "Boltzmann equation at a constant relaxation time, on HSE06's bands with spin–orbit coupling, as our own script fitted them to its levels and r²SCAN's", "program": "The DFT code and BoltzTraP2 26.3.1"}, "notes": ["BoltzTraP2 interpolated the bands from 88 k-points that symmetry leaves distinct, and misses further points near the edges by about 1 meV.", "Each mass is that of one parabolic band with as many holes and the same conductivity or Seebeck coefficient.", "The values without an axis are for grains of all orientations side by side.", "While one sign of carrier conducts, the coefficient depends on how the relaxation time changes with energy, and not on its length. The second set of values has scattering in proportion to the density of states, which in doped crystals missed measurements by more, nearly always falling short, and sometimes had the wrong sign.", "Doping only moves the Fermi level in the static crystal's bands, which is crude at 10²¹ per cm³. Phonon drag and polarons are left out, and whether the crystal can be so doped or so heated isn't calculated.", "The remaining notes are on the crystal's structure and ground state.", "In a wide-gap oxide of Ti, V, Nb, Ta, Mo or W, the gap in r²SCAN is typically 0 to 15% below the measured edge of absorption, by our tests."], "caution": "Some of these results are doubtful; see the notes after them.", "structure": {"origin_choice": 2, "cell": {"a": 5.643, "c": 12.684}, "sites": [["Ba", "4a", 0, 0.25, 0.125], ["W", "4b", 0, 0.25, 0.625], ["O", "16f", 0.125, 0.0196, 0.7036]], "relaxed_in": "r²SCAN", "starting_structure": "a calculated one from the Materials Project"}, "values": {"net_doping_per_cm3": [1e+18, 1e+19, 1e+20, 1e+21], "seebeck_coefficient_microvolt_per_K": {"300 K": [732, 534, 342, 173], "600 K": [825, 627, 429, 234], "900 K": [864, 666, 467, 270]}, "seebeck_coefficient_with_scattering_by_density_of_states_microvolt_per_K": {"300 K": [609, 412, 221, 77], "600 K": [742, 543, 347, 164], "900 K": [807, 609, 411, 219]}, "seebeck_coefficient_by_axis_microvolt_per_K": {"a": {"300 K": [732, 534, 342, 175], "600 K": [824, 626, 428, 233], "900 K": [860, 662, 464, 266]}, "c": {"300 K": [734, 536, 341, 164], "600 K": [827, 629, 431, 237], "900 K": [879, 681, 482, 287]}}, "conductivity_over_relaxation_time_1e18_per_ohm_m_s": {"300 K": [0.0062, 0.062, 0.61, 5.5], "600 K": [0.0041, 0.041, 0.41, 3.9], "900 K": [0.003, 0.03, 0.3, 2.9]}, "conductivity_over_relaxation_time_by_axis_1e18_per_ohm_m_s": {"a": {"300 K": [0.0076, 0.076, 0.74, 6.6], "600 K": [0.0051, 0.051, 0.5, 4.7], "900 K": [0.0037, 0.037, 0.37, 3.5]}, "c": {"300 K": [0.0035, 0.035, 0.35, 3.1], "600 K": [0.0023, 0.023, 0.23, 2.2], "900 K": [0.0018, 0.018, 0.18, 1.7]}}, "fermi_level_below_the_valence_band_top_eV": {"300 K": [-0.15, -0.09, -0.02, 0.05], "600 K": [-0.37, -0.25, -0.13, -0.01], "900 K": [-0.62, -0.44, -0.26, -0.08]}, "conductivity_mass_in_electron_masses": {"300 K": [4.5, 4.5, 4.6, 5.2], "600 K": [6.8, 6.8, 6.8, 7.3], "900 K": [9.3, 9.3, 9.3, 9.7]}, "seebeck_mass_in_electron_masses": {"300 K": [6.3, 6.4, 6.6, 7.5], "600 K": [6.5, 6.5, 6.5, 6.4], "900 K": [5.9, 5.9, 5.9, 5.7]}, "highest_power_factor_over_relaxation_time_1e10_W_per_m_K2_s": {"300 K": 16, "600 K": 21, "900 K": 21}, "doping_at_that_power_factor_per_cm3": {"300 K": 1e+21, "600 K": 1e+21, "900 K": 1e+21}, "seebeck_coefficient_at_that_power_factor_microvolt_per_K": {"300 K": 173, "600 K": 234, "900 K": 270}, "gap_of_these_bands_eV": 6.29}, "ground_state": {"method": "r²SCAN", "program": "dft", "energy_above_hull_meV_per_atom": 0, "magnetic_order": "none"}, "notes_on_the_results": {"notes": ["The bands are r²SCAN's, corrected by a fit to HSE06's own levels at 36 k-points. Near the edges the fit misses a point that is left out of it by about 2 meV, on average.", "The bands have a gap of 6.29 eV, against a gap of 5.20 eV in r²SCAN with spin–orbit coupling.", "Within 0.3 eV of their top, the valence bands have maxima at Γ (one valley), at Γ (one valley, 0.07 eV lower), at a point near k = (0.14, 0, 1) (one valley, 0.21 eV lower), at a point near k = (0.13, 0.11, 0.99) (4 valleys, 0.24 eV lower) and further off at other points. Here k is in the reciprocal axes of the conventional cell. Valleys with a barrier of under 15 meV between them count as one.", "The highest power factor is sought among the dopings of 10¹⁷ to 10²¹ per cm³ that give the coefficient the carriers' own sign, and leave the Fermi level within 0.5 eV of the gap. At 300, 600 and 900 K it is still rising at one of those limits."], "on_the_method": {"known_error": "In our only tests with gaps over 1 eV in r²SCAN, on three oxides and TiCoSb, whose gaps reach 2.2 eV, it fell short of all 14 measured coefficients, typically by a third."}}, "run_times": {"this_property": ["r²SCAN+SOC single point with band energies, 4 runs (12 atoms, 4×4×4 k-mesh): from 7 s (bands at 10 k-points) to 22 s (bands at 34 k-points) on 16 vCPUs (AMD EPYC), summing to 60 s.", "Gaussian-process model of a hybrid's correction to the bands, 3 runs: 1 to 2 s each on 4 vCPUs (AMD EPYC), summing to 4 s.", "HSE06+SOC single point with band energies, 2 runs (12 atoms, 3×3×3 k-mesh, light settings): 74 s (bands at 12 k-points) and 1.9 min (bands at 18 k-points) on 16 vCPUs (AMD EPYC).", "BoltzTraP2, band interpolation and Boltzmann transport (12 atoms, 15 bands, 88 irreducible k-points): 5 s on 4 vCPUs (AMD EPYC).", "BoltzTraP2, band interpolation and search for valleys (12 atoms, 15 bands, 88 irreducible k-points): 3 s on 4 vCPUs (AMD EPYC).", "Together these used 67 vCPU-minutes."]}}